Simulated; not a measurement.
{"material": "ZrNi₂Si₂ on AlGaN₂(0001)", "family": "contacts to nitride semiconductors", "design": {"semiconductor": "AlGaN2", "face": "(0001)", "contact": "ZrNi2Si2"}, "name": "ZrNi₂Si₂ on AlGaN₂(0001)", "semiconductor": "AlGaN2", "semiconductor_face": "(0001)", "contact": "ZrNi2Si2", "contact_structure": "relaxed from COD 1530965", "contact_space_group": "I4/mmm", "spin": "none, so any magnetic order is left out", "terminating_element": null, "segregated_element": null, "method": "Periodic cells of alternating semiconductor and contact, each with two interfaces and its own orientation of the contact, which takes the strain. The learned potential PET-MAD chose each cell's endings and arrangement. Our DFT code then relaxed all but the semiconductor's middle in r²SCAN (PAW, 480 eV). A barrier joins r²SCAN's Fermi level to the bulk's HSE06 band edges through the electrostatic potential in that middle, with spin–orbit coupling in the valence edge. It is the named face's, and the interface energy is the mean of that face's and the opposite one's. The interface energy is against the bulk semiconductor and the strained contact, whose strain energy is the learned potential's, at the chemical potentials given, which are in the middle of any range that is left free, and against the pure element for any added atoms. That with no reservoir has each cell at the potentials that favour it least, of those that the two crystals allow with the difference between the two mixed elements held as given. A relaxation has settled once its forces are under 0.12 eV/Å and the next step promises under 0.03 eV, or once they are under 0.35 eV/Å and two steps have gained under 0.03 eV.", "check_against_measurements": {"summary": "This method failed its comparison with measurements on such contacts. Against published electron barriers of 13 contacts on GaN and AlN, it was 1.16 eV off (root mean square), though studies of n-type and p-type layers differ by more than that among themselves. Within one study, the difference between two contacts was 1.00 eV off, which is worse than the 0.42 eV of predicting none. AlGaN₂, BN, most compounds and interface energies are unchecked. That comparison came before the search was made to favour stoichiometric faces, and a rerun of most of its cases was still worse than predicting none. The calculated gaps of GaN and AlN are 3.15 and 5.61 eV, against a measured 3.43 (Liu et al., MRS Proceedings) and 6.02 (Physical Review B 82, 075208, 2010). So these values are this method's, and aren't known to be a real contact's.", "properties": {}}, "notes": ["with one cell, the barrier is that of the arrangement found, and another search could give a different one", "across this face the ordered alloy is a stack of pure planes, and each face is tried with only three of its four endings, so which parent compound's layer the contact meets, and a surplus of up to a plane, needn't be a preference", "on this polar face the barrier is rough, as the potential's slope in the semiconductor's middle is followed in a straight line to the face", "every interface is clean and at 0 K; the search lets the outer 3 to 4 Å of each crystal mix, which for a reactive metal can take up most or all of the contact, as that may be only 11 Å thick", "the search is short and can miss the lowest arrangement, and the barriers have no image lowering or band bending", "the k-mesh is shifted to leave out the zone's centre, so states at a band's very edge aren't sampled; a negative barrier means that the Fermi level lies in the band, and its size is rough", "VASP supplied the band edges' small steps from the k-mesh to the true extrema, and the spin–orbit shift", "the two mixed elements' chemical potentials differ as the energies of formation of AlN and GaN do, or as nearly as the contact allows", "in choosing the cells, any more or less N than a stoichiometric face has was priced at whichever end of the semiconductor's range of chemical potentials favours it least", "AlGaN₂ is an ordered crystal, which stands for the alloy with equal parts", "the search could add or remove outer atoms, so the element that meets the contact needn't be the one that usually ends this face"], "caution": "Some of these results are doubtful; see the notes after them.", "electron_barrier_eV": 1.23, "hole_barrier_eV": 2.95, "hse06_band_gap_eV": 4.18, "interface_energy_J_per_m2": 0.47, "interface_energy_with_no_reservoir_J_per_m2": 1.52, "values_are": "means over the cells", "cells_without_a_result": 0, "barrier_standard_error_eV": 0.27, "barrier_standard_error_is": "from the 0.27 eV by which such a contact's cells usually scatter", "chemical_potentials_against_the_elements_eV": {"Al": -2.6, "Ga": -0.65, "N": -0.65, "Zr": -1.41, "Ni": -0.71, "Si": -0.71}, "cells": [{"contact_face": "(110)", "contact_strains_percent": [2.7, -2.1], "area_angstrom2": 25.7, "formula": "Al12Ga12N27Ni10Si12Zr6", "electron_barrier_eV": 1.23, "hole_barrier_eV": 2.95, "interface_energy_J_per_m2": 0.47, "rough_electron_barrier_at_the_opposite_face_eV": 0.76, "k_mesh": [6, 6, 1], "largest_force_eV_per_angstrom": 0.103, "relaxation_settled": true, "thickest_mixed_layer_angstrom": 0.0, "contact_atoms": 28, "contact_atoms_over_3.6_angstrom_from_the_semiconductors": 18, "structure_from_the_learned_potential": {"lattice_angstrom": [[0.0, 5.448, 0.0], [-4.718, -2.724, 0.0], [0.002, -0.846, 36.824]], "species": ["Si", "Si", "Zr", "Ni", "Ni", "Zr", "Si", "Si", "N", "N", "N", "Ga", "Ga", "Ga", "N", "N", "N", "Al", "Al", "Al", "N", "N", "N", "Ga", "Ga", "Ga", "N", "N", "N", "Al", "Al", "Al", "N", "N", "N", "Ga", "Ga", "Ga", "N", "N", "N", "Al", "Al", "Al", "N", "N", "N", "Ga", "Ga", "Ga", "N", "N", "N", "Al", "Al", "Al", "N", "N", "N", "Si", "Si", "Zr", "Ni", "Ni", "Si", "Zr", "Si", "Ni", "Ni", "Zr", "Si", "Si", "Ni", "Ni", "Zr", "Si", "Si", "Ni", "Ni"], "cartesian_positions_angstrom": [[-2.744, 2.721, -15.195], [-0.403, 2.72, -15.194], [-1.572, -0.006, -15.205], [-3.928, -1.364, -13.751], [-3.934, 1.359, -13.751], [-1.572, 2.733, -12.714], [-2.816, 0.001, -12.344], [-0.327, 0.001, -12.343], [-3.127, -0.004, -10.551], [-0.019, -0.004, -10.55], [-1.574, 2.728, -10.534], [-0.005, 1.823, -9.867], [-3.141, 1.823, -9.866], [-1.573, 4.516, -9.813], [-4.711, -0.91, -7.926], [-3.151, 1.814, -7.925], [-1.572, -0.906, -7.892], [-1.572, 2.718, -7.312], [-3.149, 0.002, -7.305], [0.004, 0.002, -7.305], [-3.148, 0.002, -5.435], [0.0, 0.002, -5.435], [-1.574, 2.722, -5.44], [-4.719, -0.907, -4.747], [-1.574, 4.54, -4.751], [-3.146, 1.817, -4.747], [-4.718, -0.908, -2.798], [-1.573, 4.54, -2.798], [-3.145, 1.816, -2.798], [-3.145, 0.0, -2.226], [0.0, 0.0, -2.226], [-1.573, 2.724, -2.226], [-3.145, 0.0, -0.334], [0.0, 0.0, -0.334], [-1.573, 2.724, -0.334], [-4.718, -0.908, 0.334], [-1.573, 4.54, 0.334], [-3.145, 1.816, 0.334], [-4.718, -0.908, 2.3], [-1.573, 4.54, 2.3], [-3.145, 1.816, 2.3], [-3.145, 0.0, 2.872], [0.0, 0.0, 2.872], [-1.573, 2.724, 2.872], [-3.141, -0.002, 4.779], [-0.006, -0.001, 4.78], [-1.574, 2.728, 4.77], [-4.722, -0.904, 5.412], [-1.573, 4.534, 5.432], [-3.142, 1.819, 5.412], [-3.138, 1.822, 7.386], [-0.008, 1.823, 7.386], [-1.572, 4.529, 7.443], [-3.154, 0.009, 7.925], [-4.709, -2.714, 7.925], [-1.573, 2.707, 7.975], [-3.301, 0.104, 9.829], [-1.576, 2.503, 9.956], [-4.567, -2.62, 9.833], [-4.672, -0.89, 10.549], [-3.195, 1.832, 10.549], [-1.573, 4.549, 11.149], [-3.962, -2.172, 12.378], [-3.902, 0.555, 12.378], [-2.73, -0.848, 13.698], [-1.57, 1.874, 13.678], [-0.418, 4.599, 13.7], [-3.929, 3.237, 15.037], [-3.933, 0.512, 15.038], [-1.571, 4.601, 16.343], [-0.423, 1.874, 16.349], [-2.723, 1.875, 16.348], [-3.931, 0.513, 17.674], [-3.929, 3.237, 17.675], [-1.57, 1.876, 18.986], [-0.419, 4.599, 18.998], [-2.727, -0.848, 18.999], [-3.931, 3.237, 20.33], [-3.929, 0.513, 20.331]]}, "structure_relaxed_in_r2scan": {"lattice_angstrom": [[0.0, 5.448, 0.0], [-4.718, -2.724, 0.0], [0.005, -0.867, 36.853]], "species": ["Si", "Si", "Zr", "Ni", "Ni", "Zr", "Si", "Si", "N", "N", "N", "Ga", "Ga", "Ga", "N", "N", "N", "Al", "Al", "Al", "N", "N", "N", "Ga", "Ga", "Ga", "N", "N", "N", "Al", "Al", "Al", "N", "N", "N", "Ga", "Ga", "Ga", "N", "N", "N", "Al", "Al", "Al", "N", "N", "N", "Ga", "Ga", "Ga", "N", "N", "N", "Al", "Al", "Al", "N", "N", "N", "Si", "Si", "Zr", "Ni", "Ni", "Si", "Zr", "Si", "Ni", "Ni", "Zr", "Si", "Si", "Ni", "Ni", "Zr", "Si", "Si", "Ni", "Ni"], "cartesian_positions_angstrom": [[-2.749, 2.733, -15.194], [-0.397, 2.728, -15.193], [-1.574, 0.004, -15.27], [-3.934, -1.357, -13.72], [-3.929, 1.366, -13.725], [-1.574, 2.732, -12.719], [-2.796, 0.002, -12.335], [-0.35, 0.001, -12.335], [-3.128, -0.008, -10.518], [-0.017, -0.009, -10.518], [-1.573, 2.726, -10.511], [-0.004, 1.818, -9.876], [-3.142, 1.818, -9.875], [-1.573, 4.515, -9.813], [-4.713, -0.909, -7.906], [-3.15, 1.816, -7.906], [-1.573, -0.907, -7.87], [-1.572, 2.718, -7.318], [-3.15, 0.003, -7.311], [0.004, 0.003, -7.311], [-3.147, 0.001, -5.423], [0.002, 0.002, -5.423], [-1.573, 2.721, -5.427], [-4.719, -0.908, -4.755], [-1.573, 4.539, -4.759], [-3.145, 1.816, -4.755], [-4.718, -0.908, -2.798], [-1.573, 4.54, -2.798], [-3.145, 1.816, -2.798], [-3.145, 0.0, -2.226], [0.0, 0.0, -2.226], [-1.573, 2.724, -2.226], [-3.145, 0.0, -0.334], [0.0, 0.0, -0.334], [-1.573, 2.724, -0.334], [-4.718, -0.908, 0.334], [-1.573, 4.54, 0.334], [-3.145, 1.816, 0.334], [-4.718, -0.908, 2.3], [-1.573, 4.54, 2.3], [-3.145, 1.816, 2.3], [-3.145, 0.0, 2.872], [0.0, 0.0, 2.872], [-1.573, 2.724, 2.872], [-3.141, -0.001, 4.768], [-0.005, -0.001, 4.768], [-1.573, 2.731, 4.761], [-4.722, -0.903, 5.42], [-1.573, 4.537, 5.445], [-3.142, 1.82, 5.42], [-3.14, 1.825, 7.372], [-0.006, 1.826, 7.372], [-1.574, 4.534, 7.435], [-3.159, 0.016, 7.949], [-4.706, -2.709, 7.946], [-1.573, 2.707, 7.995], [-3.321, 0.127, 9.829], [-1.573, 2.485, 9.92], [-4.544, -2.597, 9.822], [-4.686, -0.881, 10.566], [-3.182, 1.85, 10.566], [-1.576, 4.569, 11.192], [-3.927, -2.183, 12.366], [-3.938, 0.541, 12.362], [-2.736, -0.854, 13.704], [-1.571, 1.832, 13.662], [-0.409, 4.589, 13.704], [-3.924, 3.222, 15.021], [-3.934, 0.502, 15.024], [-1.572, 4.585, 16.366], [-0.414, 1.86, 16.343], [-2.725, 1.86, 16.345], [-3.929, 0.499, 17.666], [-3.93, 3.224, 17.67], [-1.567, 1.864, 18.998], [-0.406, 4.582, 19.005], [-2.734, -0.858, 19.005], [-3.927, 3.224, 20.347], [-3.929, 0.501, 20.356]]}}], "notes_on_the_results": {"notes": ["in cell 1 the two interfaces together hold much more N than the semiconductor's formula gives, as the search could add and remove atoms; a real contact with less N to draw on could have another barrier", "the search could add or remove atoms at the chemical potentials given, as if from a reservoir, and the interface energy includes what that gained; had the two crystals been their only source, with pure elements left over or the alloy's proportions shifted, the same cells would give 1.52 J/m², or less if those elements reacted in turn"]}, "run_times": ["structure search with the learned potential PET-MAD, 2 runs (79 to 133 atoms): 352 to 569 s each on 16 vCPUs (AMD EPYC).", "r²SCAN relaxation in our DFT code (79 atoms): 199 s on 16 vCPUs (Intel Xeon).", "r²SCAN single point in our DFT code (79 atoms): 623 s on 16 vCPUs (Intel Xeon)."]}